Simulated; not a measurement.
{"formula": "Ba5Bi3Cl", "space_group": "I4/mcm", "property": "electric field gradients and quadrupole couplings", "method": {"name": "r²SCAN+rVV10", "program": "dft", "known_error": "In our tests on 74 crystals, 83 quadrupole couplings of various elements lay typically 10% from the measured ones, and within 25% four times in five, though small ones can be far off."}, "notes": ["The gradients are for atoms at rest. Vzz is the tensor's principal value of largest size. A coupling is the size of eQVzz/h, for the isotope's tabulated quadrupole moment Q (Stone, IAEA, INDC(NDS)-0833, 2021, and for Bi arXiv:2503.19488). A site's number counts its element's sites in the structure's order. The gradients are calculated with harder PAW data than usual, which can change the gradients at elements other than Bi by about a tenth.", "Spin–orbit coupling is left out, which can move the gradients at and beside Bi. In our tests it moved some heavy elements' by next to nothing, and Bi's in Bi₂Se₃ by over half.", "The remaining notes are on the crystal's structure and ground state.", "The ground state's two gaps alone don't show whether spin–orbit coupling has inverted the bands.", "Without spin–orbit coupling, the gap in r²SCAN+rVV10 of a compound of Pb, Bi or Po can be far wider than the real one, as it is in PbTe and Bi₂Te₃.", "With spin–orbit coupling a gap in r²SCAN+rVV10 is usually too narrow, unless the bands are inverted, so it needn't be nearer the real one than the gap without."], "structure": {"cell": {"a": 9.53, "c": 16.803}, "sites": [["Ba", "4c", 0, 0, 0], ["Ba", "16l", 0.167, 0.667, 0.1349], ["Bi", "4a", 0, 0, 0.25], ["Bi", "8h", 0.3557, 0.8557, 0], ["Cl", "4b", 0, 0.5, 0.25]], "relaxed_in": "r²SCAN+rVV10", "starting_structure": "a calculated one from the Alexandria database"}, "values": {"sites": {"Ba1": {"Vzz_1e21_V_per_m2": 12.2, "asymmetry": 0.0, "isotope": "137Ba", "quadrupole_coupling_size_MHz": 69.5, "highest_NQR_line_MHz": 34.8}, "Ba2": {"Vzz_1e21_V_per_m2": -11.9, "asymmetry": 0.03, "isotope": "137Ba", "quadrupole_coupling_size_MHz": 68.1, "highest_NQR_line_MHz": 34.1}, "Bi1": {"Vzz_1e21_V_per_m2": 8.35, "asymmetry": 0.0, "Vzz_axis": "along c", "isotope": "209Bi", "quadrupole_coupling_size_MHz": 85.2, "highest_NQR_line_MHz": 14.2}, "Bi2": {"Vzz_1e21_V_per_m2": -7.25, "asymmetry": 0.73, "Vzz_axis": "at right angles to c", "isotope": "209Bi", "quadrupole_coupling_size_MHz": 74.0, "highest_NQR_line_MHz": 11.8}, "Cl": {"Vzz_1e21_V_per_m2": 0.26, "asymmetry": 0.0, "isotope": "35Cl", "quadrupole_coupling_size_MHz": 0.508, "highest_NQR_line_MHz": 0.254}}}, "ground_state": {"method": "r²SCAN+rVV10", "program": "dft", "energy_above_hull_meV_per_atom": 116, "magnetic_order": "none"}, "notes_on_the_results": {"notes": ["By Löwdin's projections, Bi1's p orbital along the axis of Vzz holds 1.31 electrons, and the two across it 1.36 each on average; Bi2's p orbital along the axis of Vzz holds 1.28 electrons, and the two across it 1.32 each on average. These counts move charge from anions to cations, so they compare only between sites with like neighbours, and to about 0.03 electron. In our tests an imbalance of under 0.2 electron followed the gradient poorly.", "The remaining notes are on the crystal's structure and ground state.", "The crystal lies 116 meV per atom above another structure of this formula, one from our own calculations in space group P6_3/mcm."]}, "run_times": {"this_property": ["r²SCAN+rVV10 single point with electric field gradients (18 atoms, 75 k-points, 800 eV cutoff): 78 s on 16 vCPUs (Intel Xeon).", "r²SCAN+rVV10 single point (18 atoms, 75 k-points): 24 s on 16 vCPUs (Intel Xeon).", "Together these used 27 vCPU-minutes."]}}